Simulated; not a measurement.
{"what": "The passage of one Cr atom through graphene with no defect, at 4% biaxial tension.", "series": ["Metals through graphene with no defect, at 4% biaxial tension (the metal changes)", "Cr through graphene with no defect, under biaxial tension (the strain changes)"], "method": "Plane-wave PAW DFT in our DFT code, with a smooth cutoff about 480 eV, Gaussian smearing of 0.05 eV, a dipole correction and a search for lower electronic states at each minimum and top. Structures, and every value that names no other method, are from r²SCAN+rVV10 on a shifted 2×2 k-mesh, at its own lattice constant. The values of HSE06+rVV10, rev-vdW-DF2, RPBE are single points at those structures, and not their own minima or saddles. HSE06's rVV10 has our DFT code's own fitted damping. RPBE has no dispersion. Each value under energies includes the change that r²SCAN+rVV10 gave on a shifted 4×4 k-mesh. The periodic cell is neutral, with one guest, and the sheet free-standing, with no substrate, metal film or field. Energies are static, with no zero-point or thermal terms, and with collinear spin and no spin–orbit coupling.", "search": "The learned potential PET-MAD-S 1.6 proposed the structures: it dropped the atom on up to ten spots of each face (or of one, where they're alike) and put it at 16 random places in the sheet, all within 2.3 Å of the cell's middle, and relaxed 6 ways through, of which 2 had their minima relaxed in DFT. The minima and tops given here were then relaxed in r²SCAN+rVV10, with every atom free and the cell fixed, the tops by a climbing elastic band. The atom was also dropped on any of the usual sites that those lacked in r²SCAN+rVV10 itself. The path is the lowest over all those hops, which may be joined through copies by symmetry. Hops that looked far lower than the highest weren't climbed. No path was tried on which the atom stays behind in place of one of the sheet's, so a lower route may exist. The landings and the path were chosen on the coarser k-mesh. In choosing the deepest minimum, one more within 0.15 eV of the lowest was also compared on the finer one.", "lab_check": "The barriers are unchecked, as we found no measured one for a metal's passage through a known opening. Against related measurements, mostly on supported sheets or bulk crystals, r²SCAN+rVV10 missed two of our marks. Taking a top under the free atom's energy plus 0.3 eV as passable, it gave 4 of 5 reported outcomes (3 of them inferred with DFT's help), but not the only one that was blocked, Au at bilayer silica. For K on graphene it gave a binding 46% (0.46 eV) stronger, and a height just over 7% lower, than those on graphite, against marks of 25% and 7%. It met our marks on 6 bond lengths in graphene's holes (1.2% off on average; 4 are EXAFS fits of N-doped carbon powders) and on adatoms' sites and magnetism (5 of 6 right, but not Co's site).", "known_errors": "The search can miss a lower path or minimum. A second one, with other random starts and twice the effort, moved 5 of 58 random cases' barriers by over 0.1 eV: one down by 0.4 eV (53%), and four up by 8 to 14%. Another learned potential led DFT to a barrier over 0.1 eV lower in 2 of 27 (by 4 to 5%), and to such a deeper minimum in 1 of 28 (by 7% of its binding). Cells about twice as large moved 10 barriers by 0.05 eV on average (1.5% of their mean, but 45% of the smallest), and their binding energies by up to 7%, though the cases that depend most on the k-mesh weren't among them. In 4 cases VASP, on the same structures, differed by up to 0.02 eV in the barrier (at most 8%) and up to 0.13 eV in the binding energy (29% of that one).", "definitions": "A minimum counts if the guest has pulled none of the sheet's atoms from its place, or else only where no other was found. A landing is the lowest such one that an atom dropped from that side relaxed into, which can lie within the sheet, or at which the proposed paths stopped at over 0.5 Å from the middle on that side, if the way from there has the same top. A barrier is the path's top over that landing, so it leaves out the energy to get away again afterwards. The binding energy is the free atom's and the empty sheet's, less that of the deepest minimum that counts, which needn't lie on the path. A height is over the sheet's middle plane, as that lies about the atom. The solid metal is antiferromagnetic bcc Cr.", "empty_sheet": {"cell": "C72", "unstrained_lattice_constant_A": 2.455, "faces_are_alike": true, "widest_straight_channel_radius_to_the_nuclei_A": 1.47, "buckling_A": 0.0, "cell_moment_muB": {"r²SCAN+rVV10": 0.0, "HSE06+rVV10": 0.0, "rev-vdW-DF2": 0.0, "RPBE": 0.0}, "work_function_of_the_upper_face_eV": 4.6}, "free_atom_moment_muB": {"r²SCAN+rVV10": 6.0, "HSE06+rVV10": 6.0, "rev-vdW-DF2": 6.0, "RPBE": 6.0}, "outcome": "In r²SCAN+rVV10 the cell's moment is 6 μB at the upper landing and 2 at the top, so the barrier assumes that the spin changes freely on the way.", "energies": {"barrier_from_above_eV": {"r²SCAN+rVV10": 6.15, "HSE06+rVV10": 6.47, "rev-vdW-DF2": 5.72, "RPBE": 6.4}, "binding_energy_eV": {"r²SCAN+rVV10": 0.65, "HSE06+rVV10": 0.49, "rev-vdW-DF2": 0.66, "RPBE": 0.15}, "top_over_the_free_atom_eV": {"r²SCAN+rVV10": 5.55, "HSE06+rVV10": 6.05, "rev-vdW-DF2": 5.11, "RPBE": 6.25}, "top_over_the_deepest_minimum_eV": {"r²SCAN+rVV10": 6.19, "HSE06+rVV10": 6.53, "rev-vdW-DF2": 5.77, "RPBE": 6.41}, "deepest_minimum_over_the_solid_metal_eV": {"r²SCAN+rVV10": 3.1}, "top_over_the_solid_metal_eV": {"r²SCAN+rVV10": 9.29}}, "agreement": {"barrier_from_above": "The 4 functionals span 0.75 eV (12% of r²SCAN+rVV10's value), and agree on the sign.", "binding_energy": "The 4 functionals span 0.51 eV (78% of r²SCAN+rVV10's value), and agree on the sign.", "top_over_the_free_atom": "The 4 functionals span 1.14 eV (21% of r²SCAN+rVV10's value), and agree on the sign."}, "rates": {"about": "log₁₀ of the passages a second of an atom at the upper landing, by Arrhenius's law with an assumed, and not calculated, attempt frequency of 10¹³ per second. It leaves out getting away on the far side, and the atom's leaving by easier ways.", "at_100_C": {"r²SCAN+rVV10": -70.1, "HSE06+rVV10": -74.4, "rev-vdW-DF2": -64.3, "RPBE": -73.4, "spread_in_decades": 10.1}, "at_400_C": {"r²SCAN+rVV10": -33.0, "HSE06+rVV10": -35.4, "rev-vdW-DF2": -29.8, "RPBE": -34.9, "spread_in_decades": 5.6}}, "landing_from_above": {"height_A": 2.25, "nearest_neighbours_A": {"C": [2.36, 2.36]}, "guest_hirshfeld_moment_muB": 5.25, "guest_bader_charge_e": 0.39, "largest_move_of_a_sheet_atom_A": 0.02, "cell_moment_muB": {"r²SCAN+rVV10": 5.93, "HSE06+rVV10": 5.81, "rev-vdW-DF2": 5.84, "RPBE": 5.81}, "about_the_moments": "On the finer k-mesh r²SCAN+rVV10 gives the cell 5.54 μB, so these moments, and the splitting of any levels, come partly from the coarser one.", "work_function_of_the_upper_face_eV": 4.16}, "deepest_minimum": {"height_A": 2.01, "nearest_neighbours_A": {"C": [2.5, 2.5, 2.5, 2.5, 2.5, 2.5]}, "guest_hirshfeld_moment_muB": 5.04, "guest_bader_charge_e": 0.51, "largest_move_of_a_sheet_atom_A": 0.01, "cell_moment_muB": {"r²SCAN+rVV10": 5.36, "HSE06+rVV10": 4.69, "rev-vdW-DF2": 5.24, "RPBE": 5.2}, "about_the_moments": "On so coarse a k-mesh a hybrid can give a sheet with little or no gap a false moment.", "work_function_of_the_upper_face_eV": 4.1}, "top_of_the_path": {"height_A": 0.02, "nearest_neighbours_A": {"C": [1.85, 1.85, 1.87, 1.87, 1.91, 1.92]}, "guest_hirshfeld_moment_muB": 1.7, "guest_bader_charge_e": 1.29, "sheet_bonds_opened": ["C–C from 1.47 to 2.45 Å", "C–C from 1.47 to 2.29 Å", "C–C from 1.47 to 2.46 Å"], "largest_move_of_a_sheet_atom_A": 0.7, "cell_moment_muB": {"r²SCAN+rVV10": 2.0, "HSE06+rVV10": 2.0, "rev-vdW-DF2": 2.0, "RPBE": 2.0}, "work_function_of_the_upper_face_eV": 4.43, "energy_of_bending_the_sheet_alone_eV": 10.73}, "path": {"about": "From above to below, in r²SCAN+rVV10, without the finer mesh. Energies count from the landing from above, and the images' include the smearing's entropy.", "steps": [{"minimum_eV": 0.0, "height_A": 2.25, "nearest_neighbours_A": {"C": [2.36, 2.36]}}, {"hop": "not climbed, as it looked far lower than the highest"}, {"minimum_eV": 0.01, "height_A": 2.01, "nearest_neighbours_A": {"C": [2.5, 2.5, 2.5, 2.5, 2.5, 2.5]}}, {"hop": "climbed", "top_eV": 6.11, "images_height_A": [2.01, 2.04, 1.24, 0.91, 0.02, -0.85, -1.55, -2.19, -2.01], "images_eV": [0.0, 0.0, 4.11, 4.31, 6.11, 5.2, 0.96, 0.01, 0.0], "images_cell_moment_muB": [5.4, 5.4, 2.0, 2.0, 2.0, 2.0, 4.0, 5.8, 5.4]}, {"minimum_eV": 0.01, "height_A": -2.01, "nearest_neighbours_A": {"C": [2.5, 2.5, 2.5, 2.5, 2.5, 2.5]}}, {"hop": "not climbed, as it looked far lower than the highest"}, {"minimum_eV": 0.0, "height_A": -2.25, "nearest_neighbours_A": {"C": [2.36, 2.36]}}]}, "structures": {"about": "Cartesian positions in Å, from r²SCAN+rVV10, of the guest and of 24 of the sheet's atoms about its way.", "cell": [[15.318, 0.0, 0.0], [-7.659, 13.265, 0.0], [0.0, 0.0, 14.0]], "empty": ["C 0.00 1.47 0.00", "C 1.28 0.74 0.00", "C -1.28 3.68 0.00", "C 0.00 2.95 0.00", "C 2.55 -2.95 0.00", "C 1.28 -0.74 0.00", "C 2.55 -1.47 0.00", "C 2.55 1.47 0.00", "C 3.83 0.74 0.00", "C 1.28 3.68 0.00", "C 2.55 2.95 0.00", "C 3.83 -0.74 0.00", "C -3.83 0.74 0.00", "C -2.55 -2.95 0.00", "C -1.28 -3.68 0.00", "C -3.83 -0.74 0.00", "C -2.55 -1.47 0.00", "C -2.55 1.47 0.00", "C -1.28 0.74 0.00", "C -2.55 2.95 0.00", "C 0.00 -2.95 0.00", "C 1.28 -3.68 0.00", "C -1.28 -0.74 0.00", "C 0.00 -1.47 0.00"], "landing_from_above": ["Cr -1.93 -1.09 2.26", "C 0.00 1.48 0.00", "C 1.28 0.74 0.00", "C -1.28 3.69 0.00", "C 0.00 2.95 0.00", "C 2.56 -2.95 0.00", "C 1.28 -0.74 0.00", "C 2.56 -1.47 0.00", "C 2.55 1.47 0.00", "C 3.83 0.74 0.00", "C 1.28 3.69 0.00", "C 2.55 2.95 0.00", "C 3.83 -0.74 0.00", "C -3.83 0.74 0.00", "C -2.56 -2.96 0.00", "C -1.27 -3.69 0.00", "C -3.84 -0.73 0.00", "C -2.56 -1.48 0.02", "C -2.55 1.48 0.00", "C -1.27 0.75 0.00", "C -2.55 2.95 0.00", "C 0.00 -2.95 0.00", "C 1.28 -3.69 0.00", "C -1.27 -0.73 0.02", "C 0.01 -1.48 0.00"], "deepest_minimum": ["Cr 0.00 0.00 2.01", "C 0.00 1.49 0.00", "C 1.29 0.74 0.00", "C -1.28 3.69 0.00", "C 0.00 2.96 0.00", "C 2.56 -2.95 0.00", "C 1.29 -0.74 0.00", "C 2.56 -1.48 0.00", "C 2.56 1.48 0.00", "C 3.83 0.74 0.00", "C 1.28 3.69 0.00", "C 2.56 2.95 0.00", "C 3.83 -0.74 0.00", "C -3.83 0.74 0.00", "C -2.56 -2.95 0.00", "C -1.28 -3.69 0.00", "C -3.83 -0.74 0.00", "C -2.56 -1.48 0.00", "C -2.56 1.48 0.00", "C -1.29 0.74 0.00", "C -2.56 2.95 0.00", "C 0.00 -2.96 0.00", "C 1.28 -3.69 0.00", "C -1.29 -0.74 0.00", "C 0.00 -1.49 0.00"], "top_of_the_path": ["Cr -0.09 -0.01 0.04", "C 0.29 1.81 -0.22", "C 1.43 1.15 -0.21", "C -1.29 3.74 0.03", "C 0.06 3.15 -0.08", "C 2.65 -3.07 -0.10", "C 1.43 -1.15 -0.24", "C 2.72 -1.61 -0.16", "C 2.72 1.61 -0.15", "C 3.90 0.76 -0.10", "C 1.35 3.83 -0.06", "C 2.65 3.08 -0.09", "C 3.90 -0.76 -0.11", "C -4.00 0.76 0.17", "C -2.61 -2.99 0.10", "C -1.28 -3.74 0.02", "C -4.00 -0.76 0.17", "C -2.78 -1.54 0.28", "C -2.78 1.54 0.27", "C -1.75 0.66 0.51", "C -2.61 2.99 0.11", "C 0.06 -3.16 -0.10", "C 1.35 -3.83 -0.08", "C -1.75 -0.66 0.52", "C 0.29 -1.81 -0.25"]}, "run_times": ["relaxation with r²SCAN+rVV10 in our DFT code (2 atoms): 4 s on 8 vCPUs (AMD EPYC).", "starting structures, relaxed by the learned potential PET-MAD-S 1.6 (72 atoms): 54 s on 4 vCPUs (AMD EPYC).", "r²SCAN+rVV10 relaxations in our DFT code, with searches for lower electronic states, 7 runs (72 to 73 atoms): 68 to 1,136 s each on 16 vCPUs (AMD EPYC, AMD EPYC 9755, Intel Xeon).", "a search for resting places and paths, by the learned potential PET-MAD-S 1.6 (73 atoms): 830 s on 8 vCPUs (AMD EPYC).", "r²SCAN+rVV10 climbing elastic band in our DFT code, with a search for lower electronic states at its top, 3 runs (73 atoms): 1,005 to 3,423 s each on 16 vCPUs (AMD EPYC, Intel Xeon).", "single points in our DFT code, with searches for lower electronic states, by r²SCAN+rVV10, rev-vdW-DF2, RPBE, 5 runs (1 to 73 atoms): 35 to 747 s each on 16 vCPUs (AMD EPYC, AMD EPYC 9755, Intel Xeon).", "HSE06+rVV10 single point in our DFT code, started from r²SCAN+rVV10's, with searches for lower electronic states, 4 runs (72 to 73 atoms): 28 to 37 s each on one H100.", "single points in our DFT code, with searches for lower electronic states, by r²SCAN+rVV10 (72 atoms): 163 s on 16 vCPUs (Intel Xeon).", "HSE06+rVV10 single point in our DFT code, started from r²SCAN+rVV10's, with searches for lower electronic states (1 atoms): 17 s on one H200.", "r²SCAN+rVV10 relaxation of the solid metal in our DFT code (2 atoms): 10 s on 8 vCPUs (AMD EPYC)."]}